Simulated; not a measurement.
{"material": "ZrO2 with Sr on 3.12% of the cation sites and compensating vacancies on 1.56% of the O sites, as a (111) film at +1% biaxial strain", "series": ["Fluorite oxides with 1 Sr on cation sites and 1 anion vacancy, in a cell of 32 formula units, as a (111) film at +1% strain: the host changes", "ZrO2 with 1 Sr on cation sites and 1 anion vacancy, in a cell of 32 formula units, as a (111) film: the strain changes", "ZrO2 with 1 X on cation sites and 1 anion vacancy, in a cell of 32 formula units, as a (111) film at +1% strain: the element X changes"], "method": "Plane-wave PAW DFT in our DFT code, with static nuclei, in a neutral periodic cell of 32 formula units, Zr31SrO63. Structures were searched with the learned potential PET-MAD, which also proposed the steps, and relaxed on r²SCAN+rVV10's forces at the k-point (¼, ¼, ¼). Values in r²SCAN, PBEsol and LDA are each relaxed again in that functional, on its own lattice, and HSE06's are single points on the r²SCAN+rVV10 structures. Energies, gaps and charges are taken on four k-points that include Γ, after a search for lower electronic states, which also tries spin in the main method, and in the others if the gap is narrow. A gap is between the last filled and the first empty level there, a defect's included. The smooth cutoff is centred at 570 eV, or 510 eV in HSE06. The film is a bulk cell with no surfaces, whose plane is held at this strain from the same composition's stress-free polar phase (positive is tensile). It can stretch and shear out of that plane. The polar phase's long axis is a, its polar and spacer layers alternate along b, and its polar axis is c. Space groups are those of the pure oxides. The starting state was tested for a plateau by relaxing its atoms further, towards 0.001 eV/Å, and then its cell if they moved, and any fall of over 0.5 meV per formula unit was kept. The reversed states and any minimum on a route weren't tested so. The cations are in one fixed quasi-random arrangement. Coordinations are Hoppe's effective ones, with their weighted bond lengths. The dopants' and vacancies' sites aren't searched again in the reversed state, so it can differ in energy. Uniform reversal is a climbing elastic band on which the rows of anions along c are held in step, as is the ions' net shift along a and b. The atoms are otherwise free. A barrier is its top over the starting state. That top wasn't tested for a second unstable direction, so a lower way may lie beside it. The polarisation is half the charge that a reversal moves along c, by Berry phases. Those phases, and the images' and the reversed state's energies, are at (¼, ¼, ¼). The steepest slope is the field along c at which the band's own path would run downhill throughout. Nothing is relaxed in a field, so it only estimates the intrinsic coercive field. Real films switch by nuclei and moving walls, at lower fields. The free path holds no atoms, and its barrier depends on the cell's size. It was searched with PET-MAD, on which its way between the saddles rests. The other methods have only the saddle that is highest in the main one.", "known_errors": ["The checks against measurements give mean differences, for r²SCAN+rVV10 unless another method is named. Our marks were set beforehand. A value's is in brackets, and changes between compositions or stresses have to be within 50% of their size, with 80% going the right way.", "The polarisation by the tetragonal route, against spontaneous ones inferred from Y-doped HfO2 films: 12% off on 3 values (mark 20%). This met our marks.", "That polarisation, against √3 times the remanent one of (111) HfO2 films with Ce, Y or Zr: 2.1 times as large on 5 values (mark 20%); the changes are 46% off; 2 of 2 go the right way. This missed our marks. A remanent value counts only the part of a film that is polar and switches.", "The steepest slope of a uniform reversal's energy against its polarisation, on the route where it's least, against the coercive fields along c of (111) HfO2 films with Ce, Y or Zr: 7.7 times as large on 5 values (mark 50%). This missed our marks. Films switch by nuclei and moving walls.", "Barriers have no measured values. Other dopants weren't checked, nor the effects of vacancies or strain.", "VASP's r²SCAN+rVV10 differs by 4% on 22 barriers (of 74 meV per formula unit on average).", "In undoped crystals, on 24 barriers (of 106 meV per formula unit on average), the differences from the RPA are 5% for r²SCAN+rVV10, 7% for r²SCAN, 5% for PBEsol, 9% for LDA and 12% for HSE06.", "The free path is searched twice, the second time harder, and the lower sound one is kept. ", "Our DFT code warns that the Berry phases' mesh is coarse, but 2×2×4 k-points changed 15 polarisations by 0.3% at most.", "Another quasi-random arrangement of the dopants changed 48 uniform barriers by 11% on average, and 37 meV per formula unit at most."], "starting_state": {"r²SCAN+rVV10": {"a_b_c_A": [5.304, 5.086, 5.122], "angles_deg": [90.7, 90.7, 90.7], "volume_per_cation_site_A3": 34.54, "by_element": {"Sr": {"coordination": 6.3, "bond_A": 2.45, "bader_charge_e": 1.59}, "Zr": {"coordination": 6.6, "bond_A": 2.148, "bader_charge_e": 2.69}, "O": {"coordination": 3.3, "bond_A": 2.149, "bader_charge_e": -1.35}}, "mean_anion_shifts_from_fluorite_A": {"tetragonal_along_a": 0.355, "polar_along_c": 0.271, "antipolar_along_c": 0.266}, "mean_stress_in_the_plane_GPa": 3.2}, "gap_eV": {"r²SCAN+rVV10": 3.96, "HSE06": 5.06}}, "uniform_reversal": {"by the tetragonal structure": {"motion": "The threefold oxygens go back through their fluorite sites, and the same layers end polar.", "barrier_meV_per_formula_unit": {"r²SCAN+rVV10": 30.3, "r²SCAN": 28.5, "PBEsol": 28.9, "LDA": 26.4, "HSE06": 27.0}, "polarisation_uC_per_cm2": {"r²SCAN+rVV10": 45.6, "r²SCAN": 43.7, "PBEsol": 46.6, "LDA": 48.1}, "steepest_slope_as_a_field_there_and_back_MV_per_cm": {"r²SCAN+rVV10": [7.7, 4.1], "r²SCAN": [7.8, 3.8], "PBEsol": [7.6, 4.0], "LDA": [7.0, 6.0]}, "reversed_state's_energy_meV_per_formula_unit": {"r²SCAN+rVV10": 20.9, "r²SCAN": 19.3, "PBEsol": 18.2, "LDA": 18.7}, "r²SCAN+rVV10": {"tetragonal_minimum": "yes", "polarisation_normal_to_the_film_uC_per_cm2": 26.2, "anions'_mean_travel_against_the_cations_A": 0.505, "effective_charge_of_an_anion_over_that_travel_e": -1.97, "images": {"charge_switched_uC_per_cm2": [0.0, 6.2, 12.5, 19.0, 24.7, 35.5, 45.1, 53.2, 62.5, 72.6, 78.3, 84.9, 91.2], "energy_meV_per_formula_unit": [0.0, 5.2, 15.6, 23.6, 25.7, 19.7, 14.0, 18.5, 25.7, 30.2, 28.7, 23.8, 20.9], "largest_force_left_eV_per_A": 0.04}}, "top": {"r²SCAN+rVV10": {"a_b_c_A": [5.269, 5.1, 5.118], "angles_deg": [90.6, 91.2, 90.9], "volume_per_cation_site_A3": 34.37, "by_element": {"Sr": {"coordination": 6.7, "bond_A": 2.42, "bader_charge_e": 1.59}, "Zr": {"coordination": 6.3, "bond_A": 2.137, "bader_charge_e": 2.69}, "O": {"coordination": 3.2, "bond_A": 2.142, "bader_charge_e": -1.35}}, "mean_anion_shifts_from_fluorite_A": {"tetragonal_along_a": 0.308, "polar_along_c": -0.127, "antipolar_along_c": -0.109}, "mean_stress_in_the_plane_GPa": 0.8}, "gap_eV": {"r²SCAN+rVV10": 4.23, "HSE06": 5.34}}}, "with the layers changing roles": {"motion": "The spacer layers turn polar as the polar ones turn into spacers. Halfway is the Pbcn structure, or the tetragonal one where the antipolar shift vanishes.", "barrier_meV_per_formula_unit": {"r²SCAN+rVV10": 40.3, "r²SCAN": 38.8, "PBEsol": 39.2, "LDA": 37.2, "HSE06": 38.2}, "polarisation_uC_per_cm2": {"r²SCAN+rVV10": 46.8, "r²SCAN": 44.7, "PBEsol": 47.6, "LDA": 49.6}, "steepest_slope_as_a_field_there_and_back_MV_per_cm": {"r²SCAN+rVV10": [8.0, 7.5], "r²SCAN": [7.4, 6.7], "PBEsol": [8.0, 7.4], "LDA": [8.2, 6.9]}, "reversed_state's_energy_meV_per_formula_unit": {"r²SCAN+rVV10": 16.9, "r²SCAN": 15.8, "PBEsol": 16.3, "LDA": 17.7}, "antipolar_shift_near_halfway_A": {"r²SCAN+rVV10": 0.01, "r²SCAN": 0.01, "PBEsol": 0.01, "LDA": 0.01}, "r²SCAN+rVV10": {"polarisation_normal_to_the_film_uC_per_cm2": 26.9, "anions'_mean_travel_against_the_cations_A": 0.521, "effective_charge_of_an_anion_over_that_travel_e": -1.97, "images": {"charge_switched_uC_per_cm2": [0.0, 6.8, 13.3, 19.7, 25.1, 28.1, 28.6, 44.6, 61.9, 71.0, 79.7, 86.8, 93.7], "energy_meV_per_formula_unit": [0.0, 5.8, 16.7, 25.5, 29.0, 29.3, 29.2, 21.3, 34.4, 40.1, 33.8, 22.7, 16.9], "largest_force_left_eV_per_A": 0.05}}, "top": {"r²SCAN+rVV10": {"a_b_c_A": [5.274, 5.106, 5.115], "angles_deg": [90.6, 91.1, 90.8], "volume_per_cation_site_A3": 34.43, "by_element": {"Sr": {"coordination": 6.7, "bond_A": 2.43, "bader_charge_e": 1.59}, "Zr": {"coordination": 6.2, "bond_A": 2.136, "bader_charge_e": 2.69}, "O": {"coordination": 3.2, "bond_A": 2.141, "bader_charge_e": -1.35}}, "mean_anion_shifts_from_fluorite_A": {"tetragonal_along_a": 0.307, "polar_along_c": -0.117, "antipolar_along_c": 0.116}, "mean_stress_in_the_plane_GPa": 1.4}, "gap_eV": {"r²SCAN+rVV10": 4.17, "HSE06": 5.28}}}, "across the cation planes": {"motion": "The threefold oxygens go on through a plane of cations, by the Pbcm structure. That moves charge the opposite way to the other two routes.", "barrier_meV_per_formula_unit": {"r²SCAN+rVV10": 134.4, "r²SCAN": 144.3, "PBEsol": 136.4, "LDA": 137.3, "HSE06": 162.4}, "polarisation_uC_per_cm2": {"r²SCAN+rVV10": 66.2, "r²SCAN": 67.7, "PBEsol": 66.2, "LDA": 66.0}, "steepest_slope_as_a_field_there_and_back_MV_per_cm": {"r²SCAN+rVV10": [15.9, 14.3], "r²SCAN": [16.2, 15.0], "PBEsol": [16.4, 14.9], "LDA": [17.8, 15.5]}, "reversed_state's_energy_meV_per_formula_unit": {"r²SCAN+rVV10": 0.1, "r²SCAN": -0.2, "PBEsol": -0.1, "LDA": 0.0}, "r²SCAN+rVV10": {"polarisation_normal_to_the_film_uC_per_cm2": 38.1, "anions'_mean_travel_against_the_cations_A": 0.719, "effective_charge_of_an_anion_over_that_travel_e": -2.01, "images": {"charge_switched_uC_per_cm2": [0.0, 7.8, 17.8, 30.6, 46.3, 64.9, 83.6, 100.4, 114.0, 124.4, 132.4], "energy_meV_per_formula_unit": [0.0, 7.5, 34.9, 77.7, 117.0, 133.8, 116.5, 75.7, 34.1, 7.9, 0.1], "largest_force_left_eV_per_A": 0.05}}, "top": {"r²SCAN+rVV10": {"a_b_c_A": [5.336, 5.03, 5.065], "angles_deg": [92.0, 91.0, 90.9], "volume_per_cation_site_A3": 33.96, "by_element": {"Sr": {"coordination": 6.4, "bond_A": 2.474, "bader_charge_e": 1.59}, "Zr": {"coordination": 6.0, "bond_A": 2.131, "bader_charge_e": 2.67}, "O": {"coordination": 3.0, "bond_A": 2.122, "bader_charge_e": -1.34}}, "mean_anion_shifts_from_fluorite_A": {"tetragonal_along_a": 0.352, "polar_along_c": 0.617, "antipolar_along_c": 0.615}, "mean_stress_in_the_plane_GPa": 4.0}, "gap_eV": {"r²SCAN+rVV10": 3.81, "HSE06": 4.88}}}}, "easiest_uniform_route": {"r²SCAN+rVV10": "by the tetragonal structure", "r²SCAN": "by the tetragonal structure", "PBEsol": "by the tetragonal structure", "LDA": "by the tetragonal structure", "HSE06": "by the tetragonal structure"}, "lowest_free_path_found": {"search": "PET-MAD relaxed 14 paths, towards 3 reversed states. The one that was kept, by its r²SCAN+rVV10 top, began as the route by the tetragonal structure, taken as a moving front. It has 2 high summits in PET-MAD, of which r²SCAN+rVV10 refined 1.", "barrier_meV_per_formula_unit": {"r²SCAN+rVV10": 24.4, "r²SCAN": 23.5, "PBEsol": 23.4, "LDA": 19.8, "HSE06": 22.0}, "r²SCAN+rVV10": {"barrier_eV_per_cell": 0.78, "barrier_over_the_lowest_uniform_one": 0.81, "rows_of_oxygen_at_the_top": {"under a fifth of the way": 0, "on their way": 4, "over four fifths of the way": 4}}, "top": {"r²SCAN+rVV10": {"a_b_c_A": [5.26, 5.102, 5.12], "angles_deg": [90.6, 91.2, 91.0], "volume_per_cation_site_A3": 34.34, "by_element": {"Sr": {"coordination": 7.4, "bond_A": 2.49, "bader_charge_e": 1.6}, "Zr": {"coordination": 6.4, "bond_A": 2.141, "bader_charge_e": 2.69}, "O": {"coordination": 3.3, "bond_A": 2.145, "bader_charge_e": -1.35}}, "mean_anion_shifts_from_fluorite_A": {"tetragonal_along_a": 0.307, "polar_along_c": -0.099, "antipolar_along_c": -0.085}, "mean_stress_in_the_plane_GPa": 1.1}, "gap_eV": {"r²SCAN+rVV10": 4.4, "HSE06": 5.53}}}, "changes": {"from": "ZrO2 with Sr on 3.12% of the cation sites and compensating vacancies on 1.56% of the O sites, as a (111) film at 0% biaxial strain", "the barrier to uniform reversal by the tetragonal structure, in meV per formula unit": {"r²SCAN+rVV10": -9.4, "r²SCAN": -9.3, "PBEsol": -8.7, "LDA": -8.6, "HSE06": -9.0, "methods_agree_on_the_sign": "yes"}, "the barrier to uniform reversal with the layers changing roles, in meV per formula unit": {"r²SCAN+rVV10": -5.6, "r²SCAN": -4.8, "PBEsol": -5.0, "LDA": -5.6, "HSE06": -4.4, "methods_agree_on_the_sign": "yes"}, "the barrier to uniform reversal across the cation planes, in meV per formula unit": {"r²SCAN+rVV10": 4.9, "r²SCAN": 4.2, "PBEsol": 3.5, "LDA": 4.8, "HSE06": 3.8, "methods_agree_on_the_sign": "yes"}, "the barrier on the lowest free path found, in meV per formula unit": {"r²SCAN+rVV10": -7.4, "r²SCAN": -7.1, "PBEsol": -6.4, "HSE06": -6.8, "methods_agree_on_the_sign": "yes among these, but there is no value in LDA", "note": "The other case's record lists a doubt on this."}, "the polarisation that reverses by the tetragonal structure, in μC/cm²": {"r²SCAN+rVV10": -2.7, "r²SCAN": -2.8, "PBEsol": -2.4, "LDA": -2.5, "methods_agree_on_the_sign": "yes"}, "the polarisation that reverses across the cation planes, in μC/cm²": {"r²SCAN+rVV10": 1.7, "r²SCAN": 1.8, "PBEsol": 1.6, "LDA": 1.4, "methods_agree_on_the_sign": "yes"}}, "r²SCAN+rVV10_structure_at_the_top_by_the_tetragonal_structure": {"cell_A": [[10.538, -0.034, -0.08], [-0.13, 10.199, -0.08], [-0.13, -0.034, 10.235]], "fractional_positions": {"Sr": "0.9917 0.9944 0.0169", "Zr": "0.9942 0.0047 0.5305; 0.0083 0.2378 0.2710; 0.0097 0.2487 0.7758; 0.9943 0.5051 0.0276; 0.9934 0.4957 0.5167; 0.0057 0.7498 0.2799; 0.0220 0.7313 0.7615; 0.2541 0.9995 0.2715; 0.2601 0.0100 0.7801; 0.2388 0.2447 0.0272; 0.2398 0.2464 0.5271; 0.2575 0.5042 0.2786; 0.2654 0.5076 0.7817; 0.2377 0.7433 0.0315; 0.2449 0.7517 0.5261; 0.4895 0.0087 0.0304; 0.4861 0.0118 0.5285; 0.5042 0.2499 0.2766; 0.5120 0.2567 0.7775; 0.4896 0.5106 0.0336; 0.4912 0.5113 0.5296; 0.5103 0.7485 0.2840; 0.5199 0.7512 0.7810; 0.7511 0.0025 0.2715; 0.7423 0.0137 0.7616; 0.7395 0.2390 0.0249; 0.7435 0.2476 0.5176; 0.7588 0.4973 0.2695; 0.7636 0.5064 0.7727; 0.7403 0.7398 0.0362; 0.7537 0.7493 0.5248", "O": "0.1463 0.1211 0.1541; 0.1000 0.1144 0.3983; 0.1453 0.1117 0.6437; 0.1179 0.1279 0.8861; 0.0781 0.3522 0.1194; 0.1635 0.3617 0.3768; 0.0817 0.3527 0.6203; 0.1723 0.3654 0.8756; 0.1439 0.6046 0.1466; 0.1043 0.6179 0.3994; 0.1499 0.6168 0.6513; 0.1141 0.6159 0.8994; 0.1046 0.8471 0.1446; 0.1638 0.8641 0.3835; 0.0912 0.8549 0.6228; 0.1545 0.8632 0.8760; 0.3910 0.1383 0.1506; 0.3502 0.1352 0.4005; 0.3926 0.1438 0.6517; 0.3600 0.1399 0.9035; 0.3338 0.3969 0.1245; 0.4168 0.3963 0.3754; 0.3319 0.4006 0.6230; 0.4238 0.4025 0.8733; 0.3912 0.6424 0.1496; 0.3548 0.6379 0.3979; 0.4030 0.6470 0.6484; 0.3626 0.6438 0.8992; 0.3382 0.8985 0.1179; 0.4139 0.8929 0.3762; 0.3364 0.9012 0.6236; 0.4239 0.8992 0.8692; 0.6366 0.1129 0.1460; 0.5992 0.1177 0.3951; 0.6388 0.1312 0.6426; 0.6027 0.1186 0.8947; 0.5831 0.3580 0.1228; 0.6653 0.3579 0.3713; 0.5864 0.3728 0.6281; 0.6763 0.3585 0.8697; 0.6388 0.6149 0.1578; 0.6056 0.6211 0.4076; 0.6543 0.6325 0.6566; 0.6116 0.6184 0.9060; 0.5872 0.8599 0.1313; 0.6639 0.8625 0.3857; 0.5962 0.8814 0.6406; 0.6911 0.8670 0.8873; 0.8750 0.1439 0.1563; 0.8515 0.1221 0.4037; 0.8915 0.1323 0.6468; 0.8509 0.1364 0.8881; 0.8294 0.4006 0.1075; 0.9122 0.3830 0.3670; 0.8331 0.3931 0.6178; 0.9256 0.4073 0.8608; 0.8945 0.6304 0.1509; 0.8517 0.6245 0.4000; 0.9026 0.6251 0.6424; 0.8666 0.6590 0.8955; 0.8392 0.8753 0.1461; 0.9083 0.8750 0.3980; 0.8531 0.8794 0.6608"}}, "run_times": ["tighter r²SCAN+rVV10 relaxations of the phases in our DFT code, 6 runs (95 atoms): 90 to 152 s each on 8 vCPUs (AMD EPYC, Intel Xeon).", "one route's r²SCAN+rVV10 relaxations and elastic bands in our DFT code, with starts and steps from PET-MAD, 3 runs (95 atoms): 1,245 to 2,325 s each on 8 vCPUs (Intel Xeon).", "a search for paths with PET-MAD, and its r²SCAN+rVV10 saddles in our DFT code, 2 runs (95 atoms): 560 to 1,248 s each on 16 vCPUs (AMD EPYC).", "r²SCAN+rVV10 single points in our DFT code, with a search for lower electronic states and Bader charges (95 atoms): 2,976 s on 8 vCPUs (Intel Xeon).", "the phases, bands and saddle relaxed again in r²SCAN, in our DFT code, with steps from PET-MAD (95 atoms): 2,415 s on 8 vCPUs (Intel Xeon).", "tighter r²SCAN relaxations of the phases in our DFT code (95 atoms): 378 s on 8 vCPUs (Intel Xeon).", "r²SCAN single points in our DFT code, with a search for lower electronic states (95 atoms): 1,589 s on 8 vCPUs (Intel Xeon).", "the phases, bands and saddle relaxed again in PBEsol, in our DFT code, with steps from PET-MAD (95 atoms): 1,514 s on 8 vCPUs (Intel Xeon).", "tighter PBEsol relaxations of the phases in our DFT code (95 atoms): 1,493 s on 8 vCPUs (Intel Xeon).", "PBEsol single points in our DFT code, with a search for lower electronic states (95 atoms): 703 s on 8 vCPUs (Intel Xeon).", "the phases, bands and saddle relaxed again in LDA, in our DFT code, with steps from PET-MAD (95 atoms): 1,887 s on 8 vCPUs (Intel Xeon).", "tighter LDA relaxations of the phases in our DFT code (95 atoms): 170 s on 8 vCPUs (Intel Xeon).", "LDA single points in our DFT code, with a search for lower electronic states (95 atoms): 186 s on 8 vCPUs (AMD EPYC).", "HSE06 single points in our DFT code, with a search for lower electronic states (95 atoms): 1,715 s on 16 vCPUs (Intel Xeon).", "r²SCAN+rVV10 single points in our DFT code, with a search for lower electronic states and Berry phases (95 atoms): 6,402 s on 8 vCPUs (Intel Xeon).", "r²SCAN single points in our DFT code, with a search for lower electronic states and Berry phases (95 atoms): 2,900 s on 8 vCPUs (Intel Xeon).", "PBEsol single points in our DFT code, with a search for lower electronic states and Berry phases (95 atoms): 987 s on 8 vCPUs (Intel Xeon).", "LDA single points in our DFT code, with a search for lower electronic states and Berry phases (95 atoms): 607 s on 8 vCPUs (Intel Xeon)."]}